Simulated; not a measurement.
{"formula": "V12CrGa3", "space_group": "Pmmm", "property": "magnetic ground state among collinear orders", "method": {"name": "r²SCAN", "program": "dft", "known_error": "On metals of V to Ni other than oxides and halides in our tests, it told rightly whether a magnet has a net moment or is an antiferromagnet in 82 of 96, made strong magnets' net moments 14% too large on average, and gave moments to 13 of 22 that have no magnetic order. Its competing phases and elements may have used any of our builds. Put on one zero, their energies agreed within 0.13 meV per atom in nine of ten, but about one magnetic run in fifty ended in another state."}, "notes": ["The moments are spins alone, and a site's is that within a sphere whose radius is about 0.4 of its atom's shortest bond.", "A label such as V1 counts that element's sites, in the structure's order.", "Moments that are too large can reverse the polarisation's sign, as they do in iron.", "r²SCAN puts the magnetic metals Cr, Fe and Co too low in energy beside many of their compounds, so one that has been made can seem unstable, most of all where that element is among its competing phases.", "In our tests r²SCAN made most magnetic metals' net moments too large, a few by over half. A weak moment can be several times too large, and even a large one may not be real."], "caution": "Some of these results are doubtful; see the notes after them.", "structure": {"cell": {"a": 4.748, "b": 4.757, "c": 9.464}, "sites": [["V", "2i", 0.257, 0, 0], ["V", "2j", 0.2524, 0, 0.5], ["V", "2r", 0, 0.5, 0.1218], ["V", "2r", 0, 0.5, 0.3761], ["V", "4v", 0.5, 0.256, 0.2457], ["Cr", "1f", 0.5, 0.5, 0], ["Ga", "1h", 0.5, 0.5, 0.5], ["Ga", "2q", 0, 0, 0.2498]], "relaxed_in": "r²SCAN", "starting_structure": "a calculated one from the Alexandria database"}, "values": {"magnetic_order": "ferrimagnetic", "kind_of_order_is_decided_in_this_method": true, "net_moment_μB_per_formula_unit": 3.96, "magnetisation_T": 0.22, "site_moments_μB": {"V1": 0.26, "V2": 0.52, "V3": 0.45, "V4": 0.08, "V5": 0.42, "Cr": -1.74}, "spin_polarisation_at_fermi_level_percent": -15, "list_of_orders": [{"order": "parallel spins on Cr with V1, V2, V3 and V5 opposed", "energy_meV_per_magnetic_atom": 0}, {"order": "spins opposed in all of the Cr–Cr pairs at 9.46 Å", "energy_meV_per_magnetic_atom": 22}, {"order": "no moments", "energy_meV_per_magnetic_atom": 49}]}, "ground_state": {"method": "r²SCAN", "program": "dft", "energy_above_hull_meV_per_atom": 30}, "notes_on_the_results": {"notes": ["By their coarse meshes of k-points, the list's energies can be several meV off.", "The polarisation is averaged over about 0.1 eV, and is negative since it favours the minority spin.", "Spins are parallel out to 5.33 Å, and opposed in all of the Cr–V2 pairs at 5.43 Å and in all at 6.39 Å. That leaves out the V atoms with smaller moments.", "This is the lowest state found from 22 collinear starts. The list's distances and energies, per magnetic atom, are from rougher runs with fewer k-points, on the structure relaxed from parallel spins. With the two compared states relaxed and with the full k-points, the best other state whose large spins aren't parallel lies 11.2 meV per magnetic atom higher. The atoms that count as magnetic here are 1/6 of the V and all of the Cr."]}}